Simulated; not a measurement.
{"formula": "MnCr2O4", "space_group": "Fd-3m", "property": "Raman spectrum", "method": {"name": "harmonic modes at Γ, from force constants by displacements in r²SCAN+U, and Raman tensors by perturbation theory in PBEsol, with Placzek's formula for a powder's areas at 532 nm and 300 K, off resonance", "program": "The DFT code, with our own scripts for the modes, their symmetries and their areas", "known_error": "In our tests on 11 magnets with a gap, ten of them with a U, half of 62 measured Raman lines were met within 1.2%, and nine in ten within 3.8%."}, "notes": ["Strongest means of largest area. Widths aren't calculated, and a narrow line may stand taller.", "At third order the DFT code takes a magnet only in a GGA without a U, whose gap is usually far too narrow, and the response may then be several times too large. So the lines' areas, the permittivity and any longitudinal frequency are unsettled, and nothing that rests on them counts as a value.", "Only a few kinds of bond are examined in naming a mode's motion, so it may also stretch others.", "Scattering by magnons is left out.", "The remaining notes are on the crystal's structure and ground state.", "In our tests on oxides, the gap in r²SCAN with a U missed measured ones by 0.5 eV on average, and was about as often too wide as too narrow.", "r²SCAN+U can choose the wrong magnetic order, or give one to a crystal that really has none."], "caution": "Some of these results are doubtful; see the notes after them.", "structure": {"origin_choice": 2, "cell": {"a": 8.45}, "sites": [["Mn", "8a", 0.125, 0.125, 0.125], ["Cr", "16d", 0.5, 0.5, 0.5], ["O", "32e", 0.2641, 0.2641, 0.2641]], "relaxed_in": "r²SCAN+U (U = 1.7 eV on Mn and 1 eV on Cr)", "starting_structure": "a measured one from the Crystallography Open Database"}, "values": {"lines_allowed_by_symmetry": 5, "strongest_line_cm-1": null, "strongest_line_percent_of_area": null, "strongest_line_efficiency_1e-9_per_cm_per_sr": null, "total_efficiency_1e-9_per_cm_per_sr": null, "lines": [{"frequency_cm-1": 193, "symmetry": "T2g", "area_percent_of_strongest": null, "kinetic_energy_and_motion": "Mn 93%"}, {"frequency_cm-1": 447, "symmetry": "Eg", "area_percent_of_strongest": null, "kinetic_energy_and_motion": "O 100%; stretches Cr–O"}, {"frequency_cm-1": 501, "symmetry": "T2g", "area_percent_of_strongest": null, "kinetic_energy_and_motion": "O 95%"}, {"frequency_cm-1": 591, "symmetry": "T2g", "area_percent_of_strongest": null, "kinetic_energy_and_motion": "O 98%"}, {"frequency_cm-1": 683, "symmetry": "A1g", "area_percent_of_strongest": null, "kinetic_energy_and_motion": "O 100%; stretches Mn–O and Cr–O"}], "optical_modes_by_where_symmetry_allows_them": {"Raman": "A1g + Eg + 3T2g", "infrared": "4T1u", "neither Raman nor infrared": "2A2u + 2Eu + T1g + 2T2u"}, "mean_electronic_permittivity_in_PBEsol": null}, "ground_state": {"method": "r²SCAN+U", "program": "dft", "energy_above_hull_meV_per_atom": 0, "magnetic_order": "ferrimagnetic"}, "notes_on_the_results": {"notes": ["By the unsettled areas, the line of largest area, at 501 cm⁻¹ and of symmetry T2g, has an efficiency of 949 × 10⁻⁹ per cm and steradian, and 48% of the area of all the lines. Together, they have 1972 × 10⁻⁹ per cm and steradian.", "With a least direct gap of only 1.20 eV in PBEsol, the Raman strengths are rough, and in our test a gap of 1.2 eV gave ZnO the wrong strongest line. They grow fast as a gap narrows, so any error in the gap shows in them, and a laser of 2.33 eV that is near the real gap, or above it, gives other strengths, by resonance.", "A separate calculation of its harmonic spectrum, by frozen waves, found no imaginary mode at its own wavevectors.", "The remaining notes are on the crystal's structure and ground state.", "The lowest calculated mixture of competing phases rests on the fitted energy of Cr, with which that metal's compounds are usually off by 0.1 eV for each of its atoms, and seldom by over 0.3. Alloys and other metal-rich compounds of Cr are left out in r²SCAN+U, and one of them might lower the mixture."]}, "run_times": {"this_property": ["r²SCAN+U finite-difference Γ-point phonons with their ground state (14 atoms, 5×5×5 k-mesh, spin-polarised): 29 s on 16 vCPUs (AMD EPYC).", "PBEsol single point, 3 runs (14 atoms, spin-polarised): from 5 s (4×4×4 k-mesh) to 8 s (7×7×7 k-mesh) on 4 vCPUs (AMD EPYC), summing to 21 s.", "PBEsol DFPT Raman tensors and χ⁽²⁾ with their ground state (14 atoms, 4×4×4 k-mesh, 6×6×6 k-mesh for the field's response in a reduced basis, spin-polarised): 11 min on 16 vCPUs (AMD EPYC).", "PBEsol single point with band energies, 3 runs (14 atoms, 7×7×7 k-mesh, spin-polarised): from 8 s (bands at 12 k-points) to 13 s (bands at 34 k-points) on 4 vCPUs (AMD EPYC), summing to 30 s.", "Together these used 3.0 vCPU-hours."]}}